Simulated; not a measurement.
{"formula": "TiRhPt6", "space_group": "P4/mmm", "property": "electric field gradients and quadrupole couplings", "method": {"name": "r²SCAN", "program": "our DFT code", "known_error": "In our tests on 74 crystals, none a known magnet or with a U, 83 quadrupole couplings lay typically 10% from the measured ones, but small ones can be far off, and in four salts with nearly degenerate d orbitals Fe's Mössbauer splittings were mostly 1.6 to 3 times too large."}, "notes": ["The gradients are for atoms at rest. Vzz is the tensor's principal value of largest size. A coupling is the size of eQVzz/h, for the isotope's tabulated quadrupole moment Q (Stone, IAEA, INDC(NDS)-0833, 2021). A site's number counts its element's sites in the structure's order. The gradients are calculated with harder PAW data than usual, which can change the gradients at elements other than Pt by about a tenth.", "Spin–orbit coupling is left out, which can move the gradients at and beside Pt. In our tests it moved some heavy elements' by next to nothing, and Bi's in Bi₂Se₃ by over half.", "The gradients are those of the magnetic state, whose order, uneven filling of the orbitals or slight distortion can give a site a gradient or an asymmetry that the structure's symmetry forbids. Where it makes a site's atoms differ, the largest is given. An NQR line leaves out the hyperfine field of that order, which would split it.", "The remaining notes are on the crystal's structure and ground state.", "The magnetic orders were compared without spin–orbit coupling, which is strong on Rh, and can change which is lowest.", "r²SCAN can give a metal moments that are too large, or that the real one lacks, and can choose the wrong order."], "caution": "Some of these results are doubtful; see the notes after them.", "structure": {"cell": {"a": 5.539, "c": 3.915}, "sites": [["Ti", "1a", 0, 0, 0], ["Rh", "1c", 0.5, 0.5, 0], ["Pt", "2f", 0, 0.5, 0], ["Pt", "4k", 0.2476, 0.2476, 0.5]], "relaxed_in": "r²SCAN", "starting_structure": "a calculated one from the Alexandria database"}, "values": {"sites": {"Ti": {"Vzz_1e21_V_per_m2": -0.81, "asymmetry": 0.0, "isotope": "49Ti", "quadrupole_coupling_size_MHz": 4.82, "highest_NQR_line_MHz": 1.03}, "Rh": {"Vzz_1e21_V_per_m2": -1.29, "asymmetry": 0.0}}}, "ground_state": {"method": "r²SCAN", "program": "our DFT code", "energy_above_hull_meV_per_atom": 55, "magnetic_order": "antiferromagnetic", "kind_of_order_is_decided_in_this_method": false}, "notes_on_the_results": {"notes": ["At Pt2, a coarser mesh of k-points changes the gradient by 11%.", "By Löwdin's projections, Pt1's d orbitals hold 8.93 electrons, and dxy + dx²−y² − (dxz + dyz)/2 − dz² is −0.03, with z along the axis of Vzz; Pt2's d orbitals hold 8.93 electrons, and dxy + dx²−y² − (dxz + dyz)/2 − dz² is +0.05, with z along the axis of Vzz. These counts move charge from anions to cations, so they compare only between sites with like neighbours, and to about 0.03 electron. A positive imbalance makes Vzz more positive, but uneven p orbitals, which aren't counted, often outweigh it.", "The gradient at Pt1 and Pt2 is what is left of large parts that cancel. In our repeats of gradients over 0.3 × 10²¹ V/m² that passed our other checks, our DFT code's and VASP's sizes differed by over a quarter at 3 of 36 sites of Pd and 12 of 55 of Pt.", "At Ti and Rh, a coarser mesh of k-points may change the gradient by up to a quarter, or by 0.04 × 10²¹ V/m² where it is small.", "The remaining notes are on the crystal's structure and ground state.", "The magnetic order is undecided, since the lowest states are too close to rank with confidence.", "Spin–orbit coupling takes the ground state's largest spin moment from 0.83 to 0.52 μB."]}, "run_times": {"this_property": ["Our DFT code, r²SCAN single point with electric field gradients, 2 runs (16 atoms, spin-polarised, 800 eV cutoff): 1.7 min (400 k-points) and 2.1 min (784 k-points) on 16 vCPUs (AMD EPYC).", "Our DFT code, r²SCAN single point (16 atoms, 400 k-points, spin-polarised): 35 s on 16 vCPUs (AMD EPYC).", "Together these used 70 vCPU-minutes."]}}